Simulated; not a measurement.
{"formula": "C15H17N3OS", "space_group": "P-1", "property": "Bader charges", "method": {"name": "r²SCAN+rVV10, with Bader's analysis of the density", "program": "our DFT code", "known_error": "In our tests on over 100 crystals, our DFT code's and VASP's mean charges of an element differed by 0.01 e in the median, and by about 0.3 e at most, in perchlorates, where our DFT code's match a calculation with all the electrons."}, "notes": ["Sites are numbered by element in the order of the structure's list, and are given only where an element's atoms differ by 0.05 e or more.", "A Bader charge is not an oxidation state: in a salt it's usually smaller, and in an alloy it also counts how the atoms share the space.", "Our own script averages the atoms' charges, and gives any maximum of the density on a bond between two like atoms of a non-metal or metalloid to those atoms.", "The remaining notes are on the crystal's structure and ground state.", "In a crystal of molecules, the gap in r²SCAN+rVV10 was typically 35 to 45% narrower than by G₀W₀ in our tests."], "values": {"mean_charges_e": {"C": 0.21, "H": 0.04, "O": -1.16, "N": -0.96, "S": 0.27}, "charges_of_unlike_sites_e": {"C1": 0.01, "C2": 0.45, "C3": 0.91, "C4": 0.5, "C5": -0.03, "C6": 0.51, "C7": -0.04, "C8": 0.08, "C9": 0.34, "C10": 0.03, "C11": -0.03, "C12": -0.03, "C13": -0.04, "C14": -0.02, "C15": 0.46, "H1": -0.02, "H2": 0.01, "H3": 0.07, "H4": 0.03, "H5": 0.02, "H6": 0.0, "H7": 0.04, "H8": 0.05, "H9": 0.04, "H10": 0.07, "H11": 0.16, "H12": 0.06, "H13": 0.0, "H14": 0.04, "H15": 0.08, "H16": 0.03, "H17": 0.0, "N1": -1.22, "N2": -0.92, "N3": -0.74}, "mean_basin_volumes_Å3": {"C": 9.3, "H": 6.7, "O": 15.0, "N": 13.5, "S": 25.9}}, "structure": {"cell": {"a": 5.576, "b": 9.771, "c": 12.614, "alpha": 86.18, "beta": 85.51, "gamma": 83.59}, "sites": [["C", "2i", 0.03, 0.158, 0.0687], ["C", "2i", 0.0096, 0.7268, 0.0093], ["C", "2i", 0.072, 0.4185, 0.863], ["C", "2i", 0.102, 0.9295, 0.2147], ["C", "2i", 0.123, 0.9915, 0.7863], ["C", "2i", 0.1613, 0.3955, 0.2346], ["C", "2i", 0.1579, 0.8795, 0.8584], ["C", "2i", 0.1642, 0.2694, 0.4198], ["C", "2i", 0.2269, 0.6485, 0.0267], ["C", "2i", 0.2468, 0.2712, 0.3011], ["C", "2i", 0.2465, 0.1279, 0.4709], ["C", "2i", 0.2547, 0.0803, 0.0729], ["C", "2i", 0.2926, 0.967, 0.1447], ["C", "2i", 0.264, 0.3828, 0.4748], ["C", "2i", 0.3529, 0.7463, 0.2958], ["H", "2i", 0.0348, 0.7149, 0.5721], ["H", "2i", 0.1795, 0.0453, 0.431], ["H", "2i", 0.1877, 0.1814, 0.2671], ["H", "2i", 0.1828, 0.1204, 0.5549], ["H", "2i", 0.2116, 0.3778, 0.5601], ["H", "2i", 0.1989, 0.4852, 0.4419], ["H", "2i", 0.2696, 1.0201, 0.7306], ["H", "2i", 0.3342, 0.8204, 0.8585], ["H", "2i", 0.3283, 0.6596, 0.3527], ["H", "2i", 0.4026, 0.1092, 0.0184], ["H", "2i", 0.409, 0.6501, 0.9915], ["H", "2i", 0.4318, 0.7088, 0.2197], ["H", "2i", 0.4444, 0.1112, 0.4652], ["H", "2i", 0.4448, 0.2603, 0.2916], ["H", "2i", 0.4687, 0.9079, 0.1442], ["H", "2i", 0.4749, 0.8124, 0.3263], ["H", "2i", 0.462, 0.3715, 0.4646], ["O", "2i", 0.1186, 0.8186, 0.2861], ["N", "2i", 0.1771, 0.316, 0.9208], ["N", "2i", 0.1705, 0.5561, 0.1086], ["N", "2i", 0.3022, 0.4531, 0.1621], ["S", "2i", 0.1444, 0.5349, 0.7591]], "relaxed_in": "r²SCAN+rVV10", "starting_structure": "a measured one from the Crystallography Open Database"}, "ground_state": {"method": "r²SCAN+rVV10", "program": "our DFT code", "energy_above_hull_meV_per_atom": 213, "magnetic_order": "none"}, "notes_on_the_results": {"notes": ["The remaining notes are on the crystal's structure and ground state.", "Its volume ends 8% smaller than in the measured structure from which it began. The calculation leaves out thermal and zero-point expansion."]}, "run_times": {"this_property": ["Our DFT code, r²SCAN+rVV10 single point with Bader charges (74 atoms, 60 k-points): 52 s on 16 vCPUs (AMD EPYC)."]}}